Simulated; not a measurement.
{"material": "amorphous Si₅₈Y₂₈B₁₄ oxynitride with 48% N", "nominal_atomic_percent": {"B": 5.73, "N": 28.36, "O": 30.72, "Si": 23.74, "Y": 11.46}, "how_its_cells_were_made": "The learned potential PET-MAD-S 1.6 cooled 6 melts of about 102 atoms (starting temperature 4100 to 4400 K) at 110 to 120 K/ps, with its pressure corrected to DFT's, to 45% of their starting temperature, and then to 300 K in a few ps. VASP, in r²SCAN+rVV10 without spin, then relaxed each glass's atoms and volume at 0 K. Springs kept the hot anions from pairing. So fast a quench leaves more disorder than a real glass has, and the composition may really crystallise or unmix.", "caution": "Some of these results are doubtful; see the notes after them.", "cells": 6, "density": {"method": "The volume that VASP's r²SCAN+rVV10 gave after the learned potential's quench.", "known_error": "It was 4% from the measured density (root mean square) in 45 oxide glasses and dense films.", "g_per_cm3": 3.51}, "thermal_conductivity": {"method": "Calculated by the harmonic theory of Allen and Feldman, in r²SCAN+rVV10 without spin, by our plane-wave PAW DFT code. That relaxed each cell's atoms again at its volume, to 0.003 eV/Å, and found its force constants by perturbation theory, at 500 eV and Γ. They were interpolated to 4×4×4 wavevectors, with the long-ranged forces of the Born charges. A mode's diffusivity sums its couplings to the others by the heat flux, and we gave that sum's delta function a Gaussian's standard deviation of 1.4 to 1.5 meV, which is four spacings of the lower half of the modes. The modes have Bose–Einstein statistics, and the structure is frozen at every temperature. Anharmonicity, the long free paths of sound waves, any electrons' heat and a film's interfaces are left out.", "known_error": "It usually reads low, and it failed its check on films. For about 55 bulk oxide glasses at room temperature, it gave a median 0.8 of the measured value, and 0.65 to 1.1 for eight in ten. About a quarter of those were measured as diffusivities, which we multiplied by our own heat capacities. For 19 oxide and nitride films the median was 0.8 too, but that range was 0.5 to 1.6, and it predicted the changes between one laboratory's films no better than assuming none. In–Zn and In–Ga–Zn oxides read 0.45 to 0.75, and no oxide of Hf or Zr could be checked. Other temperatures are nearly unchecked, and the cold values can be much lower still, as Si₃N₄'s was at 100 K.", "numerical_tests": "In tests on three to fourteen oxide cells each, other k-points, a higher cutoff or HSE06 moved the value at 300 K by under 2%. Twice the atoms moved Al₂O₃'s by 2%, and SiO₂'s by −1 ± 8%. VASP's force constants, with our own sum, agreed within 3% in two cells.", "at_300_k_w_per_m_k": 0.801, "its_standard_error_over_the_cells": 0.01, "by_cell_at_300_k_w_per_m_k": {"1": 0.841, "2": 0.779, "3": 0.774, "4": 0.82, "5": 0.806, "6": 0.784}, "thermal_diffusivity_at_300_k_mm2_per_s": 0.393, "by_temperature_w_per_m_k": {"100 K": 0.372, "150 K": 0.533, "200 K": 0.65, "250 K": 0.736, "300 K": 0.801, "400 K": 0.888, "500 K": 0.942, "600 K": 0.976}}, "minimum_thermal_conductivity": {"method": "Cahill and Pohl's formula, for comparison, with the speeds of sound from Voigt's averages of VASP's r²SCAN+rVV10 elastic constants. For those a learned potential proposed how the ions follow a strain.", "known_error": "For about 75 oxides and nitrides, the value at 300 K was a median 1.0 times the measured one, and 0.7 to 1.6 for eight in ten. Such cells' Young's moduli average about a fifth under the measured ones, so the speeds are probably a tenth low.", "longitudinal_and_transverse_speeds_km_per_s": [6.79, 3.78], "at_300_k_w_per_m_k": 1.2, "at_high_temperature_w_per_m_k": 1.5}, "thermodynamics": {"method": "Our harmonic sums over the same r²SCAN+rVV10 modes of our DFT code, at constant volume.", "known_error": "They weren't checked against measurements. They leave out anharmonicity, expansion, the glass transition and the configurational entropy.", "heat_capacity_j_per_g_k": {"100 K": 0.199, "150 K": 0.32, "200 K": 0.423, "250 K": 0.51, "300 K": 0.581, "400 K": 0.686, "500 K": 0.756, "600 K": 0.803}, "vibrational_entropy_at_300_k_j_per_k_and_mole_of_atoms": 14.1, "zero_point_energy_mev_per_atom": 99.2}, "vibrations": {"method": "Our sums over the same harmonic r²SCAN+rVV10 modes and Allen–Feldman diffusivities of our DFT code, with the cells pooled. A participation ratio is 1 where all atoms share a mode's energy equally.", "known_error": "They weren't checked against measurements. In four cells of various glasses, VASP's wavenumbers agreed within about 5 cm⁻¹ (root mean square). So small a cell describes the lowest band poorly, and overstates a localised mode's participation ratio.", "columns": ["per cent of the modes", "their mean diffusivity in mm²/s", "per cent of the conductivity at 300 K", "their mean participation ratio at Γ", "per cent of the infrared intensity at Γ, by the Born charges of every cell"], "by_wavenumber_per_cm": {"0 to 100": [4.5, 0.82, 15.3, 0.16, 0.5], "100 to 200": [12.9, 0.513, 26.4, 0.27, 2.7], "200 to 300": [12.9, 0.417, 19.9, 0.42, 4.0], "300 to 400": [12.2, 0.365, 14.7, 0.43, 4.9], "400 to 500": [11.3, 0.335, 10.9, 0.4, 8.1], "500 to 600": [8.8, 0.257, 5.5, 0.34, 7.2], "600 to 700": [6.4, 0.174, 2.2, 0.25, 5.2], "700 to 800": [6.6, 0.167, 1.7, 0.22, 8.8], "800 to 900": [6.7, 0.159, 1.3, 0.18, 15.4], "900 to 1000": [6.5, 0.181, 1.1, 0.16, 16.0], "1000 to 1100": [5.4, 0.197, 0.7, 0.14, 11.4], "1100 to 1200": [3.0, 0.134, 0.2, 0.07, 6.2], "1200 to 1300": [1.2, 0.085, 0.0, 0.03, 3.4], "1300 to 1400": [0.8, 0.074, 0.0, 0.04, 2.6], "1400 to 1500": [0.3, 0.025, 0.0, 0.02, 1.1], "1700 to 1800": [0.1, 0.034, 0.0, 0.02, 1.1], "1800 to 1900": [0.2, 0.046, 0.0, 0.03, 1.1], "1900 to 2000": [0.1, 0.073, 0.0, 0.02, 0.4]}}, "dielectric_response": {"method": "Perturbation theory in r²SCAN+rVV10 by our DFT code, on a shifted 2×2×2 mesh, with the ions' part from the harmonic modes at Γ. One soft mode can dominate that part in a cell, so these are medians over every cell.", "known_error": "These weren't themselves checked against measurements. In 356 oxide cells both constants were a median 2% above those of a method in VASP, whose static constant erred by about 25% against measured oxides. That one was 1.6 to 1.8 times too high for five of nine films with much La or Zr, and only 0.4 to 0.6 of the four highest measured constants, those of Nb₂O₅, SrTa₂O₆, LaLuO₃ and a bismuth borate.", "electronic_dielectric_constant": 3.59, "static_dielectric_constant": 10.6, "mean_born_charges_e": {"B": 2.01, "N": -2.36, "O": -2.05, "Si": 3.21, "Y": 3.69}}, "notes_on_the_results": {"caution": ["In these cells, as last relaxed in r²SCAN+rVV10 by our DFT code, boron has only two neighbours within 2 Å at 7 of 35 sites. The learned potential's fast quench often leaves such atoms, which a real glass needn't have. In r²SCAN+rVV10, cells with them typically have a harmonic mode at 1,800 to 2,100 cm⁻¹, which cells without them lack."]}, "run_times": ["r²SCAN+rVV10 relaxation, perturbation theory with a field and Allen–Feldman sums in our DFT code, 6 runs (98 to 105 atoms): 358 to 473 s each on 16 vCPUs (AMD EPYC)."]}